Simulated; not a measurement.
{"formula": "Mg8RhZn2", "space_group": "C2/m", "property": "orbital make-up of the electronic states", "method": {"name": "r²SCAN, with Löwdin's projections of the states", "program": "our DFT code", "known_error": "In our tests on 61 crystals, our DFT code and VASP agreed within 0.05 eV on a centre and 1 point on a share nine times in ten, but another choice of orbitals often changes a share by 10 to 60% of itself, and typically moves a centre by 0.1 eV, or by 0.3 for an early metal's d and 0.7 for a metal's p."}, "notes": ["Our DFT code projects the states on free atoms' orbitals, made orthogonal by Löwdin's method, and our own script averages over energy, so counts and shares are approximate.", "A shell's centre is the mean energy of the middle 80% of its filled states, over all its element's atoms, and its marks are the means around their 10% and 90% points. Its count includes its share of the bonds, so a formally empty shell has one too.", "In our tests against measurement (in arXiv:1505.05245 and arXiv:2007.11150), r²SCAN put the d states of Zn and Cd 1.6 to 3.2 eV too high.", "Energies are from the Fermi level, and states are counted down to −12 eV, or −17 for Zn 3d. A shell may have gaps between its marks, so its centre is a mean and needn't be a level. Weight in a distant band can pull a mark far out, and the centre too.", "Densities of states are of both spins, and are converged to about 5%, except beside narrow peaks and in dips. Those at the Fermi level are averaged over about 0.1 eV, so beside a steep edge they take in its tail."], "caution": "Some of these results are doubtful; see the notes after them.", "structure": {"cell": {"a": 15.102, "b": 4.576, "c": 6.639, "beta": 113.35}, "sites": [["Mg", "4i", 0.1051, 0, 0.4295], ["Mg", "4i", 0.1608, 0, 0.9245], ["Mg", "4i", 0.3198, 0, 0.7565], ["Mg", "4i", 0.4793, 0, 0.2164], ["Rh", "2a", 0, 0, 0], ["Zn", "4i", 0.3153, 0, 0.3269]], "relaxed_in": "r²SCAN", "starting_structure": "a calculated one from the Alexandria database"}, "values": {"filled_shells": {"Rh 4d": {"electrons_per_atom": 9.1, "centre_eV": -2.11, "lower_mark_eV": -3.0, "upper_mark_eV": -1.1}, "Zn 3d": {"electrons_per_atom": 10.0, "centre_eV": -7.52, "lower_mark_eV": -7.6, "upper_mark_eV": -7.5}}, "states_at_the_fermi_level_per_eV_per_atom": 0.36, "mean_states_per_eV_per_atom_in_ranges_from_the_fermi_level": {"−1.5 to 0 eV": 0.42, "−0.3 to 0 eV": 0.37, "0 to 0.3 eV": 0.33, "0 to 1.5 eV": 0.31}, "shares_at_the_fermi_level_percent": {"Rh 4d": 10, "the rest": 90}, "states_at_the_fermi_level_per_eV_per_atom_of_its_element": {"Rh 4d": 0.39, "Zn 3d": 0.004}}, "ground_state": {"method": "r²SCAN", "program": "our DFT code", "energy_above_hull_meV_per_atom": 50, "magnetic_order": "none"}, "notes_on_the_results": {"notes": ["Within 1.5 eV of the Fermi level the density of states, per eV and atom and averaged over about 0.1 eV, is highest (0.56) at the lower end of that range. Within 1.5 eV of the Fermi level it is lowest (0.28) at +0.90 eV.", "The rest of the states lies in shells that aren't named, such as most elements' outer s, or in no orbital, as between the atoms. At the Fermi level it is so large that the named shells are a poor description. Most metals' empty p shells aren't projected on, so their neighbours' counts and shares take in part of that weight."]}, "run_times": {"this_property": ["Our DFT code, r²SCAN single point with density of states (11 atoms, 384 k-points, 2,475-point k-mesh for the density of states): 54 s on 16 vCPUs (AMD EPYC)."]}}